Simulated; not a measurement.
{"formula": "Li7TaO6", "space_group": "R3", "property": "core-level shift in X-ray photoemission", "of": {"line": "Li 1s", "reference": "lithium, in space group 229"}, "method": {"name": "r²SCAN without spin–orbit coupling, with a core electron taken out of one atom in a supercell of 112 atoms, and the valence electrons relaxed (ΔSCF). Our own script subtracts the reference crystal's result", "program": "VASP 6.6.1, with our DFT code and pydefect 0.10.1 for a charged supercell's images", "known_error": "In our tests on 16 lines of oxides with a gap, 11 shifts were 0.4 to 1.5 eV above the measured ones, by 1.1 on average, and the others, which were Ti's and those of the narrow-gap Bi₂O₂Se, were up to 0.8 below them."}, "notes": ["The hole leaves the supercell charged. The screening part includes a correction of +0.64 eV for its periodic images, with the electrons' permittivity of 3.2 to 3.3 that our DFT code gives in r²SCAN.", "Counted from the valence band's top, as the known error's measurements of such crystals are too, a shift tells as much of that top as of the atom's charge. Counted from the Fermi level, as most spectra are, the line would lie higher by up to that top's real distance from the conduction band. The top is r²SCAN's, whose error differs between kinds of state, so a small shift between two crystals with unlike tops may be the functional's.", "The sites of Li are numbered as the structure lists them, and a value without a site is the mean over its atoms.", "A positive shift is a higher binding energy than the reference's. The initial-state part is from the level's depth in the ground state, and the screening part is positive where the hole is screened less well than in the reference. Satellites, vibrations and surfaces are left out.", "The level's depth is from the crystal's own cell, and the screening part from two runs of the supercell with the same settings, with the hole and without. There the hole's atom is a species of its own, and the others may have softer PAW files.", "The reference was calculated at its measured structure.", "The remaining notes are on the crystal's structure and ground state.", "In a wide-gap oxide of Ti, V, Nb, Ta, Mo or W, the gap in r²SCAN is typically 0 to 15% below the measured edge of absorption, by our tests."], "values": {"binding_energy_from_the_valence_band_top_eV": 52.59, "binding_energy_shift_eV": -2.11, "initial_state_part_eV": -4.38, "screening_part_eV": 2.26, "binding_energy_from_the_valence_band_top_by_site_eV": {"Li1": 53.27, "Li2": 52.4, "Li3": 52.54}, "binding_energy_shift_by_site_eV": {"Li1": -1.43, "Li2": -2.3, "Li3": -2.16}, "initial_state_part_by_site_eV": {"Li1": -3.87, "Li2": -4.54, "Li3": -4.38}, "screening_part_by_site_eV": {"Li1": 2.44, "Li2": 2.25, "Li3": 2.22}, "counted_from": "the valence band's top", "reference_counted_from": "the Fermi level"}, "structure": {"cell": {"a": 5.516, "c": 14.576}, "sites": [["Li", "3a", 0, 0, 0], ["Li", "9b", 0.0061, 0.3893, 0.4619], ["Li", "9b", 0.0161, 0.729, 0.5641], ["Ta", "3a", 0, 0, 0.3476], ["O", "9b", 0.0487, 0.6766, 0.095], ["O", "9b", 0.0556, 0.3538, 0.9322]], "relaxed_in": "r²SCAN", "starting_structure": "a calculated one from the Materials Project"}, "ground_state": {"method": "r²SCAN", "program": "our DFT code", "energy_above_hull_meV_per_atom": 35, "magnetic_order": "none"}, "run_times": {"this_property": ["Our DFT code, r²SCAN DFPT permittivity and Born charges with their ground state (14 atoms, 4×4×4 k-mesh, 4×4×4 k-mesh for the field's response in a reduced basis): 65 s on 16 vCPUs (Intel Xeon).", "pydefect, image-charge correction: 2 s on 4 vCPUs (AMD EPYC).", "Its runs, timed or not, include those on its reference."]}}